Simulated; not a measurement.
{"formula": "C2H2K2N8O5", "space_group": "Pnna", "property": "relaxed structure and formation energy", "method": {"name": "r²SCAN+rVV10", "program": "dft", "known_error": "On molecular and organic crystals with hydrogen in our tests, none with a Hubbard U, it put 14 formation energies 0.1 eV per atom below their measured enthalpies, and made volumes 5% too small, on average. Its competing phases and elements may have used any of our builds. Put on one zero, their energies agreed within 0.13 meV per atom in nine of ten, but about one magnetic run in fifty ended in another state."}, "notes": ["The hull is built from a list of measured and predicted phases of these elements, in the same method. Most of those were relaxed by a learned potential and then loosely by DFT, which in a few left the potential's cell as it was.", "An organic compound can lie far above the hull and still keep, since its bonds change only over high barriers.", "The groups are judged by their atoms' distances, and leave out bonds to metals.", "A label such as K1 counts that element's sites, in the structure's order.", "The formation energy is relative to bcc K, graphite, O₂ molecules, N₂ molecules and H₂ molecules.", "Our list of phases has no other structure of this formula, so none was compared.", "The gap in r²SCAN+rVV10 is typically 20 to 30% too narrow, by our tests."], "structure": {"cell": {"a": 24.292, "b": 7.867, "c": 4.703}, "sites": [["K", "4d", 0.0145, 0.25, 0.25], ["K", "4d", 0.2075, 0.25, 0.25], ["C", "8e", 0.1305, 0.6376, 0.0476], ["O", "4c", 0.25, 0, 0.9054], ["O", "8e", 0.0499, 0.0397, 0.7325], ["O", "8e", 0.1131, 0.1402, 0.0108], ["N", "8e", 0.0819, 0.6938, 0.1444], ["N", "8e", 0.0992, 0.0513, 0.8016], ["N", "8e", 0.1402, 0.5247, 0.8328], ["N", "8e", 0.1798, 0.6935, 0.1519], ["H", "8e", 0.2178, 0.519, 0.7141]], "relaxed_in": "r²SCAN+rVV10", "before_relaxation": {"source": "a measured one from the Crystallography Open Database", "space_group": "Pnna", "cell": {"a": 24.506, "b": 8.028, "c": 4.704}, "sites": [["K", "4d", 0.0151, 0.25, 0.25], ["K", "4d", 0.2063, 0.25, 0.25], ["C", "8e", 0.1299, 0.6392, 0.0491], ["O", "4c", 0.25, 0, 0.9064], ["O", "8e", 0.0506, 0.0352, 0.7306], ["O", "8e", 0.1131, 0.1375, 0.007], ["N", "8e", 0.0821, 0.6936, 0.1435], ["N", "8e", 0.0997, 0.0477, 0.7979], ["N", "8e", 0.1403, 0.5268, 0.8338], ["N", "8e", 0.1791, 0.694, 0.151], ["H", "8e", 0.2236, 0.5324, 0.6932]]}}, "values": {"formation_energy_eV_per_atom": -0.355, "energy_above_hull_meV_per_atom": 593, "cohesive_energy_eV_per_atom": 4.28, "band_gap_eV": 1.53, "gap_is_direct": true, "least_direct_gap_eV": 1.53, "density_g_per_cm3": 2.19, "volume_Å3_per_atom": 11.83, "magnetic_order": "none", "covalent_groups_of_non_metals_per_formula_unit": {"C2N8O4": 1, "H2O": 1}, "dimensions_of_bonding": 3, "is_polar": false, "nearest_neighbours_Å": {"O–H": 0.98, "O–N": 1.25, "N–N": 1.28, "C–N": 1.34, "K–O": 2.7}, "neighbours": {"K1": "8 O at 2.76 to 3.07 Å and 2 N at 3.02 Å [2 more N at 3.34 Å]", "K2": "4 O (2 at 2.70 and 2 at 2.75 Å) and 4 N (2 at 2.81 and 2 at 3.35 Å) [2 more N at 3.58 Å]", "C": "3 N (1 at 1.34 and 2 at 1.37 Å)", "O1": "2 H at 0.98 Å (110° apart) and 2 K at 2.75 Å (K–O–K 108°)", "O2": "1 N at 1.25 Å and 3 K (1 at 2.76, 1 at 2.94 and 1 at 3.07 Å)", "O3": "1 N at 1.25 Å and 2 K at 2.70 and 2.78 Å", "N1 and N3": "1 N at 1.32 to 1.33 Å, 1 C at 1.34 to 1.37 Å (N–N–C 118 to 121°) and 1 K at 3.02 to 3.35 Å", "N2": "2 O at 1.25 Å and 1 N at 1.32 Å", "N4": "1 N at 1.28 Å, 1 C at 1.37 Å (N–N–C 119°) and 1 K at 2.81 Å", "H": "1 O at 0.98 Å, facing 1 N at 1.97 Å (O–H···N 160°)"}, "shortest_distances_of_other_pairs_Å": {"K–C": 3.7}, "lowest_mixture_of_other_formulas": [{"formula": "N2", "space_group": "P4_2/mnm", "share_of_atoms": 0.386, "formation_energy_eV_per_atom": -0.047, "structure_is_from": "the Materials Project"}, {"formula": "KHCO3", "space_group": "P-1", "share_of_atoms": 0.374, "formation_energy_eV_per_atom": -1.664, "structure_is_from": "the Materials Project"}, {"formula": "K2C3O3N3H", "space_group": "Cmcm", "share_of_atoms": 0.094, "formation_energy_eV_per_atom": -1.063}, {"formula": "K2CO3", "space_group": "P2_1/c", "share_of_atoms": 0.082, "formation_energy_eV_per_atom": -1.955, "structure_is_from": "the Materials Project"}, {"formula": "NH4CH2O2N", "space_group": "Ibam", "share_of_atoms": 0.064, "formation_energy_eV_per_atom": -0.731, "structure_is_from": "the Materials Project"}], "energy_above_that_mixture_meV_per_atom": 593}, "measured": ["Measured at 153 K: a = 24.506 Å, b = 8.028 Å and c = 4.704 Å (Zhang et al., CrystEngComm, 2019; COD 7231976). The relaxed volume is 2.9% smaller. In the measured cell, the relaxed fractional coordinates put every atom but H within 0.05 Å of its measured place, and every H within 0.21 Å. A measured place of H is often rough, above all where it was found with X-rays, which hardly see H and put it too near the atom that it is bonded to.", "Measured: volume 12.18 Å³/atom (153 K, diffraction)."], "notes_on_the_results": {"notes": ["DFT reaches this structure both by itself and after a learned potential has taken the relaxation's first steps. No distortion of lower symmetry was looked for, except any that an order of spins or orbitals brings, so the crystal may be unstable against one.", "No moments survive from a start with parallel spins.", "The band gap is direct, at Γ."]}, "run_times": {"relaxation_and_ground_state": ["The learned potential PET-MAD, first guess at the structure, which DFT may not use (76 atoms): 32 s on 4 vCPUs (AMD EPYC).", "r²SCAN+rVV10 single point, 3 runs (76 atoms): from 17 s to 21 s (both of those: 15 k-points, spin-polarised) on 16 vCPUs (AMD EPYC), summing to 58 s.", "r²SCAN+rVV10 relaxation, 2 runs (76 atoms, 15 k-points): 26 s (9 steps) and 28 s (10 steps) on 16 vCPUs (AMD EPYC).", "r²SCAN+rVV10 single point with band energies, 2 runs (76 atoms, 15 k-points): 15 s (bands at 8 k-points) and 31 s (bands at 40 k-points) on 16 vCPUs (AMD EPYC).", "Together these used 44 vCPU-minutes."]}}